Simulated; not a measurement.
{"formula": "CsRb2Ag2Cl7", "space_group": "I4/mmm", "property": "optical response and colour of a metal", "method": {"name": "r²SCAN+rVV10", "program": "dft", "known_error": "In our tests on 21 metals, its reflectance near 633 nm missed the measured one by 4 percentage points in the median, but by 19 to 28 in copper, TiN and AuAl₂, and in an earlier test by 38 in VN."}, "notes": ["The spectrum is that of independent particles, without local fields or spin–orbit coupling. The free electrons' damping isn't calculated, but taken as 0.1 eV. The transitions between bands are smeared by 0.1 eV, and their lifetimes, which would smooth peaks and dips, are left out.", "A reflectance is a flat surface's at normal incidence, and the colour is that of its mirror reflection in daylight. They and ε are means over polarisations. The film is free-standing and has that mean ε, and the sunlight is AM1.5G. The sphere is far smaller than the wavelength, and a value for a range is a mean over photon energy. The dip is the lowest clear local minimum from 390 to 750 nm, and its place is only rough.", "The lowest plasmon is taken as the first energy at which ε₁ rises through zero with an ε₂ under 2, or under 5 if that zero is sharp. The strongest peak of energy loss can lie far higher."], "caution": "Some of these results are doubtful; see the notes after them.", "values": {"unscreened_plasma_energy_of_free_electrons_eV": 2.43, "least_unscreened_plasma_energy_over_polarisations_eV": 0.23, "polarisation_of_plasmon_and_onset": "across c", "lowest_plasmon_eV": 1.81, "interband_onset_eV": null, "width_of_clear_window_above_plasmon_eV": 3.87, "reflectance_percent": {"450 nm": 1, "550 nm": 4, "633 nm": 19, "650 nm": 25}, "permittivity_at_633_nm": {"ε1": 0.13, "ε2": 0.78}, "dip_in_reflectance": {"wavelength_nm": 450, "reflectance_percent": 1}, "interband_ε2": {"0.5 eV": 7.1, "0.75 eV": 12, "1 eV": 6.4, "1.25 eV": 3.3, "1.5 eV": 1.2, "2 eV": 0.72, "3 eV": 0.09, "5 eV": 0.04}, "colour_CIELAB": {"L*": 29, "a*": 25, "b*": 29, "C*": 38}, "sunlight_absorbed_by_an_opaque_piece_percent": 61, "daylight_through_a_10_nm_film_percent": 92, "width_of_hyperbolic_range_eV": 0.34, "absorption_of_a_small_sphere_in_water_um2_per_um3": {"400 to 700 nm": 8.4, "700 to 1350 nm": 38}, "mean_interband_ε2_from_800_to_2500_nm": 6.4}, "structure": {"cell": {"a": 5.092, "c": 26.024}, "sites": [["Cs", "2a", 0, 0, 0], ["Rb", "4e", 0, 0, 0.1808], ["Ag", "4e", 0, 0, 0.4026], ["Cl", "2b", 0, 0, 0.5], ["Cl", "4e", 0, 0, 0.3048], ["Cl", "8g", 0, 0.5, 0.0957]], "relaxed_in": "r²SCAN+rVV10", "starting_structure": "a calculated one from the Alexandria database"}, "ground_state": {"method": "r²SCAN+rVV10", "program": "dft", "energy_above_hull_meV_per_atom": 5, "magnetic_order": "none"}, "notes_on_the_results": {"notes": ["The free electrons' plasma energy is 2.43 eV (3.0 across c and 0.2 along c). The plasmon is given for light polarised across c, where the crystal conducts best. With the transitions between bands, the lowest plasmon lies at 1.81 eV, where that polarisation's ε₁ rises through zero and ε₂, with the free electrons' part, is 0.80. By axis, the lowest plasmons are: 1.81 eV across c and 2.01 eV along c.", "Up to 8 eV, the mean ε₂ of the transitions between bands has local peaks of 13 at 0.8 eV and 0.14 at 4.1 eV. For light polarised across c, the ε₂ of the transitions between bands is already over 1 at 0.3 eV, the lowest energy that is looked at, so no onset is given. But it falls under 1 higher up. Counting only energies below 5 eV, it stays there longest from 1.13 eV, and that stretch ends at 5.68 eV. It stays under 1 from the plasmon up to 5.68 eV, which is a clear window of 3.87 eV.", "At 633 nm, by axis, ε is 0.37 + 0.92i across c and −0.36 + 0.49i along c. Depending on the polarisation, it reflects 9% across c and 39% along c, a contrast of 29 points by the unrounded values.", "Between 0.5 and 5 eV, a small sphere of it in water absorbs with its most prominent peak at 1.29 eV, where its cross-section for each volume is 113 μm² per μm³ and ε is −3.4 + 0.84i for the polarisation that absorbs most. The sphere's plasmon needs ε₁ near −3.5 and a small ε₂.", "From 0.3 eV, the lowest energy that is looked at, to 0.64 eV the crystal is hyperbolic: ε₁ is negative for one polarisation and positive for another, and in both larger in size than ε₂. The loss matters least at 0.51 eV, where ε is −32 + 12i across c and 26 + 9.9i along c. Its upper end is set by the positive ε₁, and just beyond it ε is 23 + 23i along c.", "Along the direction that has next to no free electrons, ε₁ is negative near 1.8 eV, just above a strong transition between bands. Local fields would move that resonance up, and its lifetime, which the smearing here gives no far tail, would weaken it. So a contrast, a colour or a hyperbolic range that rests on it is unreliable.", "The remaining notes are on the crystal's structure and ground state.", "By the formula's charges, there are holes on its Ag or its anions, which r²SCAN+rVV10 may spread too far. So the real crystal may have moments or a gap, as most other salts with such holes do in our calculations."]}, "run_times": {"this_property": ["r²SCAN+rVV10 single point with independent-particle optics (12 atoms, 243 k-points, 150 bands, k·p interpolation between the k-points): 2.0 min on 4 vCPUs (Intel Xeon)."]}}